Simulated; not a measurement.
{"formula": "NaAgPdF6", "space_group": "P-31c", "property": "band gap", "method": {"name": "HSE06, without phonons or spin–orbit coupling, but for the values that name the coupling", "program": "dft", "known_error": "We have no test on such crystals, and in our tests on nine compounds of Pd, Pt or Ir without moments, none an oxide, fluoride or chloride, HSE06 missed the measured gap by 0.3 eV on average, either way."}, "notes": ["HSE06's band edges were sought on its k-mesh, at points where the ground state's bands lie at or near their edges, and where its own levels pointed to a narrower gap. So a place that symmetry doesn't fix is usually taken from those bands, and is only rough.", "Coordinates of k are in the reciprocal axes of the conventional cell."], "structure": {"cell": {"a": 5.595, "c": 9.365}, "sites": [["Na", "2c", "1/3", "2/3", 0.25], ["Ag", "2b", 0, 0, 0], ["Pd", "2d", "2/3", "1/3", 0.25], ["F", "12i", 0.0466, 0.3787, 0.6343]], "relaxed_in": "r²SCAN", "starting_structure": "a calculated one from the Alexandria database"}, "values": {"band_gap_eV": 2.24, "gap_type": "direct", "valence_top_at": "near k = (0.66, −0.33, 0.32)", "conduction_bottom_at": "near k = (0.66, −0.33, 0.32)", "least_direct_gap_eV": 2.24, "band_gap_with_spin_orbit_eV": 2.21}, "ground_state": {"method": "r²SCAN", "program": "dft", "energy_above_hull_meV_per_atom": 6, "band_gap_eV": 1.17, "magnetic_order": "none"}, "notes_on_the_results": {"notes": ["The valence bands are as high at Γ, to within 0.01 eV.", "The gap with spin–orbit coupling is HSE06's, less the 0.03 eV that the coupling takes from the gap in r²SCAN on this structure."]}, "run_times": {"this_property": ["HSE06 single point with band energies (18 atoms, 75 k-points, bands at 6 k-points): 67 s on 16 vCPUs (Intel Xeon).", "r²SCAN+SOC single point with band energies (18 atoms, 48 k-points, with a search for the band edges over many further k-points): 14 s on 16 vCPUs (Intel Xeon).", "Together these used 22 vCPU-minutes.", "Of these, the runs added for a study of the band edges with spin–orbit coupling (methods run: r²SCAN+SOC) used 3.7 vCPU-minutes.", "A calculation may also rest on runs that weren't added for it."]}}